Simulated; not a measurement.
{"formula": "SrAlSi", "space_group": "I4_1md", "property": "electric field gradients and quadrupole couplings", "method": {"name": "r²SCAN", "program": "dft", "known_error": "In our tests on 74 crystals, 83 quadrupole couplings of various elements lay typically 10% from the measured ones, and within 25% four times in five, though small ones can be far off."}, "notes": ["The gradients are for atoms at rest. Vzz is the tensor's principal value of largest size. A coupling is the size of eQVzz/h, for the isotope's tabulated quadrupole moment Q (Stone, IAEA, INDC(NDS)-0833, 2021)."], "caution": "Some of these results are doubtful; see the notes after them.", "values": {"sites": {"Sr": {"Vzz_1e21_V_per_m2": -0.67, "asymmetry": 0.11, "isotope": "87Sr", "quadrupole_coupling_size_MHz": 4.95, "highest_NQR_line_MHz": 0.824}, "Al": {"Vzz_1e21_V_per_m2": -0.7, "asymmetry": 0.92, "Vzz_axis": "along c (towards a neighbouring Si)", "isotope": "27Al", "quadrupole_coupling_size_MHz": 2.49, "highest_NQR_line_MHz": 0.667}, "Si": {"Vzz_1e21_V_per_m2": -1.99, "asymmetry": 0.84}}}, "structure": {"cell": {"a": 4.432, "c": 14.883}, "sites": [["Sr", "4a", 0, 0, 0], ["Al", "4a", 0, 0, 0.4181], ["Si", "4a", 0, 0, 0.584]], "relaxed_in": "r²SCAN", "starting_structure": "a calculated one from the Alexandria database"}, "ground_state": {"method": "r²SCAN", "program": "dft", "energy_above_hull_meV_per_atom": 44, "magnetic_order": "none"}, "notes_on_the_results": {"notes": ["At Al, a coarser mesh of k-points changes the gradient by 6%.", "By Löwdin's projections, Al's p orbital along the axis of Vzz holds 0.68 electrons, and the two across it 0.74 each on average. These counts move charge from anions to cations, so they compare only between sites with like neighbours, and to about 0.03 electron. In our tests an imbalance of under 0.2 electron followed the gradient poorly.", "At Sr and Si, a coarser mesh of k-points may change the gradient by up to a quarter, or by 0.04 × 10²¹ V/m² where it is small.", "Where the asymmetry is near 1, Vzz's sign and axis say little.", "The remaining notes are on the crystal's structure and ground state.", "The crystal lies 44 meV per atom above another structure of this formula, one from the Materials Project in space group P-6m2."]}, "run_times": {"this_property": ["r²SCAN single point with electric field gradients (6 atoms, 2,700 k-points): 13 s on 16 vCPUs (Intel Xeon).", "r²SCAN single point with electric field gradients (6 atoms, 1,200 k-points): 23 s on 4 vCPUs (Intel Xeon).", "r²SCAN single point (6 atoms, 800 k-points): 23 s on 4 vCPUs (Intel Xeon).", "Together these used 6.5 vCPU-minutes."]}}